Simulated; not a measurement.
{"material": "amorphous Sn₈₀Zr₂₀ oxide", "family": "amorphous oxide semiconductors", "design": {"base": "Sn", "second": "Zr", "second_percent": 20, "third": null, "third_percent": 0, "fourth": null, "fourth_percent": 0}, "nominal_atomic_percent": {"O": 66.67, "Sn": 26.67, "Zr": 6.67}, "method": "One cell of this glass, which learned potentials quenched from the melt and DFT then relaxed. One cell's values scatter about the glass's. Springs kept the hot anions from pairing. So fast a quench leaves more disorder than a real glass has, and the composition may really crystallise or unmix. VASP then calculated the cells in r²SCAN+rVV10 at one k-point, without spin. A cell counts as relaxed if no force is over 0.15 eV/Å. A learned potential proposes how the ions follow a strain or a field, and directions in which it slides are pinned. That can leave one cell's modulus a fifth too high. The moduli are Voigt's averages, an upper bound. Neighbours are counted within 1.32 times the cation's usual distance to its three nearest anions, and their means are over the cations. The mean bond length averages each kind of bond's median. The formation energy is from the elements' crystals and molecules, whose runs had their own cutoff and k-meshes, with no correction. The electrons' responses are plain r²SCAN's. The spectrum is of independent electrons on a finer mesh, with the empty bands raised by HSE06's shift. Tauc's line is fitted where α is 30,000 to 200,000 per cm, and no gap is given where it ends well below the cells' lowest transitions. The index is at 633 nm, from ε∞ in a finite field, with that spectrum's dispersion.", "check_against_measurements": {"summary": "Against measurements on dense films and bulk glasses of oxides and oxynitrides, this method's mean error, and its root-mean-square error in a change, were: density 1% low and 5% (45 cases); Young's modulus 18% low and 21% (29 cases); index 1% high and 3% (34 cases); dielectric constant κ 3% low and 37% (76 cases); Tauc gap 13% low and 23% (31 cases, and 1 with no value). Over amorphous materials of all sorts, they were 1% high and 2% for 50 bond lengths, and 1% high and 13% for 53 coordination numbers. No formation energy or thermal conductivity was compared.", "properties": {"density": {"bar": "met", "least_change_taken_as_resolved": "12%"}, "Young's modulus": {"bar": "missed, with an error in a change of 21% (23% among films), against a bar of 11% and 64% for predicting no change", "least_change_taken_as_resolved": "26%"}, "refractive index": {"bar": "missed, with an error in a change of 4.1% among films, against a bar of 3.5% and 19% for predicting no change", "least_change_taken_as_resolved": "7%"}, "dielectric constant κ": {"bar": "missed, with an error in a change of 37% (45% among films), against a bar of 15% and 90% for predicting no change", "least_change_taken_as_resolved": "57%"}, "mean bond length": {"bar": "missed, with an error in a change of 2.7% among films, against a bar of 2% and 22% for predicting no change", "least_change_taken_as_resolved": "4%"}, "mean coordination number": {"bar": "missed, with an error in a change of 13% (15% among films), against a bar of 10% and 69% for predicting no change", "least_change_taken_as_resolved": "17%"}}}, "atoms_in_the_cell": {"O": 68, "Sn": 27, "Zr": 7}, "density_g_per_cm3": 6.288, "youngs_modulus_gpa": 128.289, "mean_coordination": 6.0, "mean_bond_length_angstrom": 2.09, "formation_energy_ev_per_atom": -2.112, "bulk_modulus_gpa": 105.576, "shear_modulus_gpa": 49.438, "failures": [], "structure_from_the_learned_potential": {"cubic_cell_side_angstrom": 10.943, "positions_angstrom": {"O": [[6.468, 4.248, 10.641], [10.582, 3.371, 8.588], [6.424, 8.416, 4.281], [2.217, 4.463, 7.942], [6.579, 10.879, 9.32], [4.793, 8.776, 8.138], [10.219, 7.404, 8.423], [1.669, 5.911, 4.477], [6.78, 6.27, 1.529], [2.108, 7.442, 8.087], [4.46, 7.766, 2.084], [1.163, 1.419, 2.236], [10.775, 0.834, 5.583], [5.428, 5.688, 7.722], [3.625, 6.739, 10.128], [9.354, 5.472, 1.246], [0.075, 7.376, 5.948], [5.952, 1.806, 0.82], [4.984, 6.326, 4.08], [2.421, 9.951, 1.844], [7.315, 8.493, 7.206], [8.319, 8.301, 1.758], [10.455, 9.923, 2.458], [10.183, 2.947, 0.699], [7.612, 3.102, 2.268], [8.423, 8.835, 10.05], [3.537, 4.052, 3.939], [10.777, 7.132, 2.964], [0.654, 5.856, 10.079], [9.629, 1.042, 8.109], [8.375, 2.146, 10.101], [0.888, 9.733, 4.554], [3.844, 0.154, 10.382], [1.145, 2.999, 4.391], [3.916, 3.085, 6.476], [1.527, 2.085, 6.871], [3.208, 6.143, 6.306], [6.739, 0.572, 6.718], [10.645, 8.004, 0.34], [8.704, 5.044, 9.797], [1.204, 4.373, 2.058], [1.543, 1.706, 9.763], [6.273, 2.053, 4.29], [7.803, 10.751, 3.939], [10.737, 0.098, 0.021], [5.344, 10.711, 2.317], [7.749, 0.06, 1.037], [3.252, 1.104, 4.561], [6.578, 3.043, 7.943], [9.385, 1.675, 3.429], [2.024, 7.084, 1.682], [4.027, 3.586, 9.595], [0.06, 4.632, 6.332], [2.969, 8.26, 4.132], [4.289, 5.097, 1.377], [8.55, 5.724, 7.386], [9.064, 9.509, 5.743], [9.721, 4.312, 3.709], [3.803, 0.847, 7.677], [8.713, 6.819, 4.836], [5.647, 8.87, 10.88], [6.972, 4.818, 4.566], [8.621, 2.716, 6.144], [6.68, 6.816, 9.833], [1.824, 9.637, 9.823], [2.274, 9.743, 6.848], [5.054, 10.383, 5.178], [3.374, 2.138, 1.286]], "Sn": [[7.616, 1.426, 8.34], [6.592, 8.777, 9.06], [10.803, 2.927, 2.652], [10.301, 5.322, 8.46], [8.301, 3.743, 0.467], [10.402, 1.791, 9.913], [1.759, 0.332, 5.673], [9.077, 7.641, 6.667], [10.467, 2.513, 6.713], [1.212, 8.685, 2.772], [3.594, 5.927, 8.339], [4.765, 3.384, 0.443], [2.693, 2.471, 3.12], [8.05, 3.262, 4.342], [9.828, 10.657, 4.211], [0.379, 5.996, 1.23], [6.957, 4.917, 8.618], [6.985, 1.109, 2.589], [9.317, 9.76, 0.775], [0.89, 7.878, 9.625], [10.537, 5.917, 4.573], [4.7, 9.184, 3.481], [5.703, 10.833, 0.253], [3.402, 10.03, 8.61], [2.868, 2.56, 8.391], [7.009, 9.827, 5.603], [5.123, 6.865, 0.445]], "Zr": [[2.003, 0.396, 0.516], [3.382, 6.013, 3.083], [8.317, 7.023, 0.315], [2.039, 7.757, 5.989], [6.896, 6.497, 3.627], [2.306, 4.281, 5.759], [5.033, 1.515, 5.869]]}}, "structure_relaxed_by_dft": {"cubic_cell_side_angstrom": 10.921, "positions_angstrom": {"O": [[6.449, 4.244, 10.6], [10.558, 3.352, 8.572], [6.39, 8.402, 4.264], [2.175, 4.456, 7.938], [6.581, 10.868, 9.296], [4.795, 8.772, 8.106], [10.202, 7.399, 8.426], [1.658, 5.901, 4.459], [6.774, 6.242, 1.53], [2.114, 7.442, 8.079], [4.459, 7.755, 2.083], [1.161, 1.402, 2.236], [10.737, 0.819, 5.554], [5.413, 5.693, 7.7], [3.621, 6.724, 10.108], [9.34, 5.451, 1.251], [0.078, 7.345, 5.96], [5.938, 1.823, 0.827], [4.977, 6.291, 4.078], [2.426, 9.92, 1.844], [7.283, 8.45, 7.183], [8.287, 8.296, 1.749], [10.424, 9.892, 2.457], [10.162, 2.936, 0.699], [7.601, 3.104, 2.264], [8.419, 8.826, 10.019], [3.531, 4.047, 3.926], [10.753, 7.101, 2.946], [0.669, 5.837, 10.06], [9.624, 1.012, 8.09], [8.355, 2.146, 10.066], [0.888, 9.679, 4.549], [3.846, 0.163, 10.366], [1.126, 2.976, 4.392], [3.887, 3.095, 6.467], [1.52, 2.03, 6.876], [3.185, 6.13, 6.293], [6.718, 0.562, 6.694], [10.635, 7.997, 0.347], [8.703, 5.032, 9.772], [1.207, 4.334, 2.059], [1.546, 1.704, 9.747], [6.253, 2.054, 4.28], [7.765, 10.711, 3.933], [10.721, 0.099, 0.023], [5.33, 10.705, 2.311], [7.739, 0.073, 1.034], [3.242, 1.103, 4.541], [6.568, 3.043, 7.913], [9.343, 1.645, 3.415], [2.025, 7.063, 1.657], [4.013, 3.602, 9.564], [0.056, 4.608, 6.317], [2.963, 8.226, 4.109], [4.273, 5.095, 1.369], [8.544, 5.715, 7.364], [9.042, 9.492, 5.752], [9.697, 4.291, 3.711], [3.834, 0.865, 7.678], [8.696, 6.833, 4.822], [5.636, 8.864, 10.854], [6.966, 4.814, 4.616], [8.603, 2.683, 6.141], [6.684, 6.808, 9.809], [1.824, 9.637, 9.797], [2.272, 9.741, 6.833], [5.017, 10.365, 5.17], [3.36, 2.145, 1.274]], "Sn": [[7.616, 1.428, 8.296], [6.589, 8.767, 9.039], [10.763, 2.897, 2.651], [10.298, 5.306, 8.441], [8.277, 3.735, 0.458], [10.382, 1.783, 9.893], [1.743, 0.327, 5.634], [9.067, 7.632, 6.665], [10.454, 2.495, 6.695], [1.202, 8.654, 2.751], [3.579, 5.897, 8.325], [4.751, 3.391, 0.434], [2.675, 2.482, 3.107], [8.02, 3.256, 4.35], [9.785, 10.611, 4.205], [0.392, 5.957, 1.224], [6.946, 4.919, 8.583], [6.98, 1.112, 2.588], [9.299, 9.746, 0.763], [0.901, 7.868, 9.617], [10.507, 5.904, 4.562], [4.673, 9.186, 3.462], [5.704, 10.828, 0.248], [3.406, 10.025, 8.587], [2.854, 2.557, 8.374], [6.972, 9.788, 5.598], [5.122, 6.868, 0.443]], "Zr": [[2.015, 0.399, 0.516], [3.38, 6.008, 3.073], [8.312, 7.003, 0.316], [2.033, 7.76, 5.973], [6.881, 6.481, 3.636], [2.292, 4.282, 5.752], [5.01, 1.52, 5.86]]}}, "run_times": ["melt and quench on the learned potential PET-MAD-S 1.6 (with VASP's single points, to correct its pressure), 6 runs (99 to 102 atoms): 2,541 to 9,850 s each on 16 vCPUs (AMD EPYC, Intel Xeon).", "r²SCAN+rVV10 relaxation in VASP, 6 runs (99 to 102 atoms): 357 to 1,522 s each on 16 vCPUs (AMD EPYC, Intel Xeon).", "r²SCAN response to a field in VASP, 4 runs (99 to 102 atoms): 1,739 to 6,108 s each on 16 vCPUs (AMD EPYC, Intel Xeon).", "r²SCAN+rVV10 force constants in VASP, 4 runs (99 to 102 atoms): 623 to 1,470 s each on 16 vCPUs (AMD EPYC, Intel Xeon).", "r²SCAN+rVV10 elastic constants in VASP, 6 runs (99 to 102 atoms): 979 to 1,872 s each on 16 vCPUs (AMD EPYC, Intel Xeon).", "HSE06 levels in VASP, 4 runs (99 to 102 atoms): 309 to 435 s each on 16 vCPUs (AMD EPYC, Intel Xeon).", "r²SCAN optical spectrum in VASP, 4 runs (99 to 102 atoms): 1,529 to 1,806 s each on 16 vCPUs (AMD EPYC, Intel Xeon)."]}